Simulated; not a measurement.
{"formula": "Ag2CuPdF6", "space_group": "P2_1/c", "property": "electric field gradients and quadrupole couplings", "method": {"name": "r²SCAN+U (U = 3 eV on Cu)", "program": "dft", "known_error": "In our tests on 74 crystals, none a known magnet or with a U, 83 quadrupole couplings lay typically 10% from the measured ones, but small ones can be far off, and in four salts with nearly degenerate d orbitals Fe's Mössbauer splittings were mostly 1.6 to 3 times too large."}, "notes": ["The gradients are for atoms at rest. Vzz is the tensor's principal value of largest size. A coupling is the size of eQVzz/h, for the isotope's tabulated quadrupole moment Q (Stone, IAEA, INDC(NDS)-0833, 2021). A site's number counts its element's sites in the structure's order.", "The gradients are those of the magnetic state, whose order, uneven filling of the orbitals or slight distortion can give a site a gradient or an asymmetry that the structure's symmetry forbids. Where it makes a site's atoms differ, the largest is given. An NQR line leaves out the hyperfine field of that order, which would split it.", "The remaining notes are on the crystal's structure and ground state.", "r²SCAN+U can choose the wrong magnetic order, or give one to a crystal that really has none.", "Where Cu is beyond divalent, the gap and the moments can be false: r²SCAN with a U gave both to LaCuO₃, whose films are paramagnetic metals (Wang et al., arXiv:2504.07369, 2025)."], "caution": "The crystal's structure or ground state is in some doubt; see the notes after the results.", "structure": {"cell": {"a": 5.583, "b": 5.593, "c": 10.036, "beta": 122.47}, "sites": [["Ag", "4e", 0.2344, 0.0457, 0.7483], ["Cu", "2a", 0, 0, 0], ["Pd", "2d", 0.5, 0, 0.5], ["F", "4e", 0.1366, 0.2163, 0.4525], ["F", "4e", 0.2276, 0.6905, 0.4481], ["F", "4e", 0.3495, 0.0267, 0.2537]], "relaxed_in": "r²SCAN+U (U = 3 eV on Cu)", "starting_structure": "a calculated one from the Alexandria database"}, "values": {"sites": {"Ag": {"Vzz_1e21_V_per_m2": -3.19, "asymmetry": 0.52}, "Cu": {"Vzz_1e21_V_per_m2": -24.4, "asymmetry": 0.03, "Vzz_axis": "at 90° to its shortest bond (to F)", "isotope": "63Cu", "quadrupole_coupling_size_MHz": 130, "highest_NQR_line_MHz": 65.0}, "Pd": {"Vzz_1e21_V_per_m2": null}, "F1": {"Vzz_1e21_V_per_m2": 10.7, "asymmetry": 0.31}, "F2": {"Vzz_1e21_V_per_m2": 10.6, "asymmetry": 0.32}, "F3": {"Vzz_1e21_V_per_m2": 7.13, "asymmetry": 0.47}}}, "ground_state": {"method": "r²SCAN+U", "program": "dft", "energy_above_hull_meV_per_atom": 12, "magnetic_order": "antiferromagnetic"}, "notes_on_the_results": {"notes": ["In 10²¹ V/m², Vzz comes out as −5.46 (asymmetry 0.14) at Pd. That isn't given as a value, since it's what is left of large parts that cancel, on which our codes have disagreed.", "Among the atoms of Cu, Vzz lies along 2 different directions.", "By Löwdin's projections, Cu's d orbitals hold 9.18 electrons, and dxy + dx²−y² − (dxz + dyz)/2 − dz² is −0.75, with z along the axis of Vzz. These counts move charge from anions to cations, so they compare only between sites with like neighbours, and to about 0.03 electron. A positive imbalance makes Vzz more positive, but uneven p orbitals, which aren't counted, often outweigh it.", "The remaining notes are on the crystal's structure and ground state.", "Started from a learned potential's guess instead, DFT relaxes the crystal into another form, with space group P2_1/c and 13.36 Å³ per atom, which is 7 meV per atom lower, and which the energy above the hull doesn't count.", "The electrons with a U may settle in several states, and this is the lowest that a search found in this cell.", "The crystal has moments on Pd, which has no U, and in our tests on such compounds the gap in r²SCAN+U was typically a third of HSE06's."]}, "run_times": {"this_property": ["r²SCAN+U single point with electric field gradients (20 atoms, 150 k-points, spin-polarised): 63 s on 16 vCPUs (AMD EPYC).", "r²SCAN+U single point (20 atoms, 150 k-points, spin-polarised): 68 s on 16 vCPUs (AMD EPYC).", "Together these used 35 vCPU-minutes."]}}